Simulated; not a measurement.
{"material": "Fm-3m InTe(100) on P4/nmm CuMnAs(001)", "family": "joints between two conductors", "design": {"substrate": "CuMnAs", "film": "InTe", "fit": 1}, "method": "One abrupt interface between two stoichiometric slabs in vacuum, at 0 K, with the film strained to the substrate. Indices are on the axes of each space group's standard setting. Each crystal was relaxed beforehand in r²SCAN+rVV10 in VASP. The learned potential PET-MAD ranked its faces and endings, and with D3 chose the arrangement, and but for magnetic metals and some other magnets set the film's thinning and inner displacements and each slab's far face, which DFT holds as they are. r²SCAN+rVV10 in our DFT code (PAW, 480 eV, dipole correction) relaxed up to 6 Å on each side of the interface, and the same atoms of each slab alone, for up to three pairs of endings. The values are those of the pair with the highest work of separation less the cost of its two cuts, which is the potential's less what the bare slabs gain in DFT.", "check_against_measurements": {"summary": "The works were compared with published values for 30 pairs. The 6 pairs of solid elements, whose values rest on estimated surface energies, were 0.27 J/m² off (root mean square), but the 24 of a metal on a carbide, nitride or boride, mostly measured as liquid drops and then raised by 28% (the median by which the solid metals' calculated surface energies exceed their liquids' measured surface tensions), were 1.3 J/m² too high on average, and their differences hardly beat predicting none (1.15 against 1.26 J/m²). The work functions of 41 faces, nearly all of elements, were 0.31 eV off, and 0.11 eV too low on average. Works between other compounds, and the distance, are unchecked. About a fifth of the library was added after this comparison: most of its magnets, ordered alloys and semimetals, every crystal of over 24 atoms, and those with Pr, Nd or a noble gas.", "properties": {"work of separation": {"bar": "missed, with an error in a change of 1.18 J/m², against a bar of 0.45 and 1.44 for predicting no change", "least_change_taken_as_resolved": "1.45 J/m²"}, "contact potential": {"bar": "missed, with an error in a change of 0.41 eV, against a bar of 0.30 and 0.82 for predicting no change", "least_change_taken_as_resolved": "0.45 eV"}}}, "warnings": ["r²SCAN often makes a magnetic metal's moments too large, as it may CuMnAs's.", "Nothing tests how far the two crystals would react in time, or whether this interface could be grown. Other faces, endings or oxygen contents can give very different values."], "substrate": {"formula": "CuMnAs", "space_group": "P4/nmm", "lattice_lengths_A": [3.777, 3.777, 6.269], "face": "(001)", "cells_in_the_ending": 1, "outer_planes_before_relaxing": "Cu₂, As at 1.7 Å, Mn at 2.1 Å", "on_the_relaxed_bare_face": "each element's outermost atom lies at a depth of 0.0 Å for Cu, 1.5 Å for As and 1.9 Å for Mn", "space_group_note": "The group is that without the spins. The cell was relaxed in a magnetic order of lower symmetry.", "bare_work_function_eV": 4.68}, "film": {"formula": "InTe", "space_group": "Fm-3m", "lattice_lengths_A": [6.197, 6.197, 6.197], "face": "(100)", "cells_in_the_ending": 1, "outer_planes_before_relaxing": "InTe, InTe at 3.1 Å", "on_the_relaxed_bare_face": "each element's outermost atom lies at a depth of 0.0 Å for Te and 0.4 Å for In", "note": "The lattice lengths are the unstrained crystal's, and the bare levels the strained film's.", "bare_work_function_eV": 4.3}, "fit": "4 cells of InTe(100) on 5 of CuMnAs(001), with [01-1] along [120], in 71.3 Å² and 92 atoms; the film is strained by −3.6% and −3.6% in the plane and +2.1% along its normal", "values": {"work_of_separation_J_per_m2": 1.44, "shortest_distance_across_A": 2.61, "contact_potential_eV": -0.38}, "standard_errors": {}, "definitions": {"work_of_separation_J_per_m2": "The energy to part the interface into two relaxed slabs, with the film still strained.", "shortest_distance_across_A": "The shortest distance between an atom of the substrate and one of the film.", "contact_potential_eV": "The film's work function less the substrate's, on the bare faces that join."}, "search": ["the learned potential PET-MAD, with D3's dispersion, relaxed 32 placings of 2 pairs of endings, and has a work of separation of 1.65 J/m² for this one", "CuMnAs ends, before relaxing and in one cell of its face, in Cu₂, As at 1.7 Å, Mn at 2.1 Å", "InTe ends, before relaxing and in one cell of its face, in InTe, InTe at 3.1 Å", "the potential has no spin, and was given Ti in place of Mn", "in the search, magnetic CuMnAs kept its bulk's structure throughout"], "other_endings": ["in the same DFT with CuMnAs ending in As, Mn at 0.5 Å, Mn at 2.5 Å, As at 3.0 Å, which ranks 0.84 J/m² behind: contact potential −1.06 eV and work of separation 0.66 J/m², with a bare work function of 5.35 eV for CuMnAs and In–As nearest across (its joined cell's furthest atom, of In, moved 1.20 Å; less sure, for a rearranged joined cell and a slab that may have changed form)"], "bonding": "shortest distance across 2.61 Å (Te–Cu, the film's atom first); contacts within 1.17 times their covalent radii and 0.7 Å of both atoms' shortest: Te–Cu 14.0 per nm² at 2.61–2.80 Å, In–Cu 11.2 per nm² at 2.81–2.89 Å", "magnetism": ["bulk CuMnAs is antiferromagnetic, with 4.0 µB on Mn, which came lowest from 8 collinear starts in VASP's r²SCAN before it was relaxed, by 18 meV for each magnetic atom; longer and non-collinear orders weren't tried, and the real crystal's may differ", "in our DFT code's spheres, which differ from VASP's, its magnetic atoms nearest the interface have 3.9 to 4.0 µB on Mn, against 3.9 µB on Mn at the bare face; inside the slab they have 3.9 µB on Mn", "CuMnAs's cells are counted as magnetic ones, and its slab's moments needn't cancel", "with spins started as in the bulk, the joined cell has 0.8 µB, and its parts 1.3"], "moments_of_the_structures_atoms_bohr_magnetons": [-0.08, 4.0, -3.9, 0.03, 0.01, 0.01, 0.01, 3.92, -3.87, 0.0, -0.01, 0.0, -0.08, 4.0, -3.9, 0.03, 0.01, 0.01, 0.0, 3.92, -3.97, 0.0, -0.01, -0.01, -0.08, 4.0, -3.9, 0.03, 0.01, 0.01, 0.01, 3.92, -3.87, 0.0, 0.0, 0.01, -0.08, 4.0, -3.9, 0.03, 0.01, 0.01, 0.01, 3.92, -3.87, 0.0, 0.01, -0.01, -0.08, 4.0, -3.9, 0.03, 0.01, 0.01, 0.01, 3.87, -3.87, -0.0, 0.0, 0.0, -0.0, 0.0, 0.01, 0.0, 0.02, 0.02, 0.01, 0.03, 0.0, 0.0, 0.01, 0.0, -0.0, 0.02, 0.01, 0.0, 0.0, 0.0, 0.01, 0.0, -0.0, 0.02, 0.01, 0.0, 0.0, 0.0, 0.01, 0.0, 0.01, 0.02, 0.01, 0.01], "structure": {"cell_A": [[3.777, 7.554, 0.0], [-7.554, 3.777, 0.0], [0.0, 0.0, 36.0]], "symbols": "As Mn Mn As Cu Cu As Mn Mn As Cu Cu As Mn Mn As Cu Cu As Mn Mn As Cu Cu As Mn Mn As Cu Cu As Mn Mn As Cu Cu As Mn Mn As Cu Cu As Mn Mn As Cu Cu As Mn Mn As Cu Cu As Mn Mn As Cu Cu In Te In Te In Te In Te In Te In Te In Te In Te In Te In Te In Te In Te In Te In Te In Te In Te", "substrate_atoms": 60, "positions_from_the_learned_potential_A": [[-3.78, 3.78, 6.54], [-1.89, 5.67, 7.01], [-3.78, 3.78, 9.02], [-1.89, 5.67, 9.5], [-3.78, 5.67, 11.15], [-1.89, 3.78, 11.15], [-3.78, 3.78, 12.81], [-1.89, 5.67, 13.28], [-3.78, 3.78, 15.29], [-1.89, 5.67, 15.76], [-3.78, 5.67, 17.42], [-1.89, 3.78, 17.42], [-3.78, 7.55, 6.54], [-1.89, 9.44, 7.01], [-3.78, 7.55, 9.02], [-1.89, 9.44, 9.5], [-3.78, 9.44, 11.15], [-1.89, 7.55, 11.15], [-3.78, 7.55, 12.81], [-1.89, 9.44, 13.28], [-3.78, 7.55, 15.29], [-1.89, 9.44, 15.76], [-3.78, 9.44, 17.42], [-1.89, 7.55, 17.42], [0.0, 0.0, 6.54], [-5.67, 5.67, 7.01], [0.0, 0.0, 9.02], [-5.67, 5.67, 9.5], [-0.0, 1.89, 11.15], [-5.67, 3.78, 11.15], [0.0, 0.0, 12.81], [-5.67, 5.67, 13.28], [0.0, 0.0, 15.29], [-5.67, 5.67, 15.76], [-0.0, 1.89, 17.42], [-5.67, 3.78, 17.42], [-0.0, 3.78, 6.54], [1.89, 5.67, 7.01], [-0.0, 3.78, 9.02], [1.89, 5.67, 9.5], [-0.0, 5.67, 11.15], [-5.67, 7.55, 11.15], [-0.0, 3.78, 12.81], [1.89, 5.67, 13.28], [-0.0, 3.78, 15.29], [1.89, 5.67, 15.76], [-0.0, 5.67, 17.42], [-5.67, 7.55, 17.42], [-0.0, 7.55, 6.54], [-1.89, 1.89, 7.01], [-0.0, 7.55, 9.02], [-1.89, 1.89, 9.5], [-0.0, 9.44, 11.15], [1.89, 7.55, 11.15], [-0.0, 7.55, 12.81], [-1.89, 1.89, 13.28], [-0.0, 7.55, 15.29], [-1.89, 1.89, 15.76], [-0.0, 9.44, 17.42], [1.89, 7.55, 17.42], [-1.9, 1.87, 29.04], [-0.95, 8.48, 29.46], [-0.96, 8.48, 26.33], [-1.9, 1.87, 26.03], [-1.89, 1.87, 22.9], [-0.94, 8.47, 22.91], [-0.91, 8.46, 19.84], [-1.89, 1.88, 19.53], [-0.01, 5.65, 29.04], [-2.84, 4.71, 29.46], [-2.84, 4.7, 26.33], [-0.01, 5.65, 26.03], [0.01, 5.64, 22.99], [-2.83, 4.7, 22.91], [-2.84, 4.69, 19.84], [0.0, 5.64, 19.96], [-5.68, 3.76, 29.04], [2.82, 6.6, 29.46], [2.82, 6.59, 26.33], [-5.67, 3.76, 26.03], [-5.66, 3.75, 22.99], [2.84, 6.59, 22.91], [2.82, 6.62, 19.84], [-5.66, 3.75, 19.96], [-3.79, 7.54, 29.04], [0.94, 2.82, 29.46], [0.93, 2.81, 26.33], [-3.79, 7.53, 26.03], [-3.78, 7.53, 22.93], [0.94, 2.81, 22.91], [0.93, 2.8, 19.84], [-3.78, 7.55, 19.28]], "relaxed_positions_A": [[-3.78, 3.78, 6.54], [-1.89, 5.67, 7.01], [-3.78, 3.78, 9.02], [-1.89, 5.67, 9.5], [-3.78, 5.67, 11.15], [-1.89, 3.78, 11.15], [-3.78, 3.78, 12.81], [-1.88, 5.66, 13.28], [-3.78, 3.75, 15.31], [-1.84, 5.68, 15.77], [-3.73, 5.46, 17.31], [-1.93, 3.74, 17.34], [-3.78, 7.55, 6.54], [-1.89, 9.44, 7.01], [-3.78, 7.55, 9.02], [-1.89, 9.44, 9.5], [-3.78, 9.44, 11.15], [-1.89, 7.55, 11.15], [-3.78, 7.55, 12.84], [-1.88, 9.45, 13.28], [-3.78, 7.55, 15.34], [-1.9, 9.49, 15.77], [-3.82, 9.65, 17.31], [-1.69, 7.6, 17.31], [0.0, 0.0, 6.54], [-5.67, 5.67, 7.01], [0.0, 0.0, 9.02], [-5.67, 5.67, 9.5], [0.0, 1.89, 11.15], [-5.67, 3.78, 11.15], [-0.0, -0.01, 12.81], [-5.67, 5.66, 13.28], [-0.0, 0.02, 15.31], [-5.65, 5.62, 15.77], [-0.04, 1.93, 17.34], [-5.67, 3.78, 17.44], [0.0, 3.78, 6.54], [1.89, 5.67, 7.01], [0.0, 3.78, 9.02], [1.89, 5.67, 9.5], [0.0, 5.67, 11.15], [-5.67, 7.55, 11.15], [0.01, 3.78, 12.81], [1.88, 5.67, 13.28], [-0.02, 3.78, 15.31], [1.84, 5.65, 15.77], [-0.0, 5.66, 17.45], [-5.87, 7.5, 17.31], [0.0, 7.55, 6.54], [-1.89, 1.89, 7.01], [0.0, 7.55, 9.02], [-1.89, 1.89, 9.5], [0.0, 9.44, 11.15], [1.89, 7.55, 11.15], [-0.01, 7.55, 12.81], [-1.89, 1.89, 13.22], [0.02, 7.55, 15.31], [-1.89, 1.89, 15.66], [0.03, 9.4, 17.34], [1.93, 7.59, 17.34], [-1.88, 1.87, 29.36], [-0.94, 8.48, 29.78], [-0.94, 8.47, 26.65], [-1.88, 1.86, 26.35], [-1.89, 1.87, 22.71], [-0.96, 8.47, 23.41], [-0.96, 8.46, 19.88], [-1.89, 1.89, 19.43], [0.0, 5.64, 29.36], [-2.83, 4.7, 29.78], [-2.83, 4.69, 26.65], [0.0, 5.64, 26.35], [0.0, 5.65, 23.1], [-2.84, 4.71, 23.41], [-2.86, 4.74, 19.88], [0.0, 5.65, 20.09], [-5.66, 3.76, 29.36], [2.84, 6.59, 29.78], [2.84, 6.58, 26.65], [-5.66, 3.75, 26.35], [-5.66, 3.76, 23.1], [2.85, 6.57, 23.4], [2.85, 6.6, 19.88], [-5.67, 3.76, 20.09], [-3.77, 7.53, 29.36], [0.95, 2.81, 29.78], [0.95, 2.8, 26.65], [-3.77, 7.53, 26.35], [-3.77, 7.52, 22.33], [0.96, 2.82, 23.4], [0.96, 2.85, 19.88], [-3.78, 7.56, 18.87]], "largest_force_eV_per_A": 0.062}, "run_times": ["structure search with the learned potential PET-MAD and D3 (92 atoms): 121 s on 16 vCPUs (AMD EPYC).", "r²SCAN+rVV10 relaxation of a slab in our DFT code, 5 runs (32 to 92 atoms): 26 to 1,551 s each on 16 vCPUs (AMD EPYC, Intel Xeon).", "r²SCAN+rVV10 single point of a slab in our DFT code, 5 runs (32 to 92 atoms): 22 to 538 s each on 16 vCPUs (AMD EPYC, Intel Xeon)."]}